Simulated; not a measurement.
{"formula": "K3Pu3TeS8", "space_group": "R-3m", "property": "effective masses", "method": {"name": "r²SCAN+rVV10 without spin–orbit coupling or phonons, as the bare bands' conductivity masses, averaged over each edge's carriers at 300 K", "program": "The DFT code and BoltzTraP2 26.3.1"}, "notes": ["A carrier's mass is the harmonic mean over directions.", "The distance to the next band is the least at one k-point, among the states within 0.1 eV of the edge.", "A density-of-states mass is that of one band with both spins which would hold as many carriers.", "Spin–orbit coupling splits a degenerate valence top, and can make the holes' density-of-states mass lighter.", "The moments are held in their order, which a real crystal may have lost at 300 K. Another order, even of nearly the same energy, can halve or double a heavy mass.", "Values are capped at 50 mₑ. A heavier mass is only rough, and the interpolation's noise can make it far too light.", "In reality an actinide's 5f bands are much changed by spin–orbit coupling and by correlation, which are left out, so the figures for any edge that is made of them are only a rough guide.", "Coordinates of k are in the reciprocal axes of the conventional cell.", "The remaining notes are on the crystal's structure and ground state.", "A partly filled 5f shell has several states in r²SCAN, and a calculation can end in one that is up to 0.1 eV per atom above the lowest, with another gap and another ranking of the magnetic orders.", "r²SCAN puts the filled 5f levels of plutonium too high and the empty ones too low, so the real gap may be much wider than r²SCAN's.", "With spin–orbit coupling a gap in r²SCAN+rVV10 is usually too narrow, so it needn't be nearer the real one than the gap without.", "r²SCAN+rVV10 can choose the wrong magnetic order, or give one to a crystal that really has none."], "caution": "Some of these results are doubtful; see the notes after them.", "values": {"electron_mass_mₑ": 10, "electron_masses_by_direction_mₑ": {"in the ab plane": 7.1, "along c": "over 50"}, "electron_density_of_states_mass_mₑ": 18, "effective_density_of_conduction_states_at_300_K_per_cm3": 2e+21, "conduction_bottom_at": "near k = (0.37, 0, 0.2)", "distance_to_the_next_conduction_band_of_its_spin_eV": 0.0, "distance_to_the_conduction_bottom_of_the_other_spin_eV": 0.15, "hole_mass_mₑ": "over 50", "hole_masses_by_direction_mₑ": {"in the ab plane": 47, "along c": "over 50"}, "hole_density_of_states_mass_mₑ": 20, "effective_density_of_valence_states_at_300_K_per_cm3": 2.3e+21, "valence_top_at": "Γ", "distance_to_the_next_valence_band_of_its_spin_eV": 0.0, "distance_to_the_valence_top_of_the_other_spin_eV": 1.28}, "structure": {"cell": {"a": 8.156, "c": 21.945}, "sites": [["K", "9d", 0.5, 0, 0.5], ["Pu", "9e", 0.5, 0, 0], ["Te", "3a", 0, 0, 0], ["S", "6c", 0, 0, 0.2646], ["S", "18h", 0.1601, 0.8399, 0.0661]], "relaxed_in": "r²SCAN+rVV10", "starting_structure": "a calculated one from the Alexandria database"}, "ground_state": {"method": "r²SCAN+rVV10", "program": "dft", "energy_above_hull_meV_per_atom": 43, "magnetic_order": "ferromagnetic", "kind_of_order_is_decided_in_this_method": false}, "notes_on_the_results": {"notes": ["Electrons, whose edge lies at a point near k = (0.37, 0, 0.2): 7.08 mₑ in the ab plane and 300 along c, with a harmonic mean of 10.5. Their density-of-states mass, that of one band with both spins which would hold as many carriers as all their valleys do, is 18.5 mₑ. At the edge's own wavevector, the next band of its spin lies 0.02 eV higher. Among the states within 0.1 eV of the edge, that vertical distance falls to zero. The other spin's edge lies about 0.15 eV higher.", "The valence band comes within 0.02 eV of its top at a point near k = (0.37, 0, 0.2) too.", "Holes, whose edge lies at Γ: 46.6 mₑ in the ab plane and 1600 along c, with a harmonic mean of 69. Their band comes within 0.02 eV of that edge at a point near k = (0.37, 0, 0.2), where the gap counts as direct. Their density-of-states mass, that of one band with both spins which would hold as many carriers as all their valleys do, is 20.4 mₑ. Two bands of one spin meet at the edge, to within 5 meV. The other spin's edge lies about 1.28 eV lower.", "HSE06 puts the conduction bottom at zone-boundary point k = (0.5, 0, 0.5), so the electrons' masses may differ from these.", "HSE06 puts the valence top at zone-boundary point k = (0, 0.5, 1), so the holes' masses may differ from these.", "The gap of these bands, 0.77 eV, is well under HSE06's, 2.06, so their edges may be other states than the real ones, or have other shapes.", "The remaining notes are on the crystal's structure and ground state.", "The ground state's moments on plutonium are the spins alone, without the orbital moments that spin–orbit coupling brings. The real moments on plutonium, and their order, may be quite different, or they may vanish.", "The magnetic order is undecided, since the lowest states are too close to rank with confidence."], "on_the_method": {"known_error": "We have no test on magnets or on bands as narrow as its electrons' and holes', whose masses depend strongly on the functional, and whose real carriers often hop as small polarons."}}, "run_times": {"this_property": ["r²SCAN+rVV10 single point with band energies, 6 runs (15 atoms, 98 k-points, spin-polarised): from 34 s (bands at 1 k-point) to 3.0 min (bands at 250 k-points) on 16 vCPUs (Intel Xeon), summing to 10 min.", "BoltzTraP2, band interpolation and Boltzmann transport (15 atoms, 15 bands, 366 irreducible k-points): 6 s on 4 vCPUs (Intel Xeon).", "Together these used 2.8 vCPU-hours."]}}